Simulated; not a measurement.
{"property": "energy of a planar fault", "host": "Al3Sc", "host_structure": "L1₂", "fault": "antiphase boundary on (0 0 1), with a shift of 1/2[1 1 0]", "series": ["The antiphase boundary on (0 0 1), with a shift of 1/2[1 1 0] in L1₂ crystals", "Planar faults in L1₂ Al3Sc"], "definition": "The energy is the excess over the perfect crystal, for each unit of the fault's area.", "method": "r²SCAN, with plane waves and PAW, in a periodic cell of 24 atoms with no vacuum, and one fault in its 25 Å. The learned potential PET-MAD relaxed 4 shaken starts, and 4 in cells doubled in the plane. r²SCAN relaxed the ideal structure, the potential's lowest and a shake of the best, with the atoms and the cell's third vector free. No atom was added or removed. The plane waves faded out smoothly about a cutoff of 330 eV, with Gaussian smearing of 0.2 eV, and energies are taken to zero width. It was relaxed on 10×10×2 (generalised) k-points, and its energy is on 20×20×4 (generalised). The DFT code's search for lower electronic states ran on each final structure, and included magnetic ones. PBEsol, RPBE and LDA repeated it as single points on r²SCAN's structures, at 300, 300 and 300 eV. The structures were scaled by 0.996 for PBEsol, 1.013 for RPBE and 0.987 for LDA, which brings the pure host to that functional's own volume. There is no spin–orbit coupling, and no vibration or temperature. Neighbours are listed out to 3.53 Å, or to 1.22 times the nearest one's distance if that is more.", "known_errors": "This method missed its check against measurements. On 15 faults in eight ordered metals the median error was 41% (57 mJ/m²), 13 were too high, seven of them twofold or more, and only 52 of 75 pairs were in the right order. Cells half as long again moved 14 faults' energies by 1.2 mJ/m² (0.5%) on average, and at most by 9 (2.5%). A search with about three times the starts changed none of 19 boundaries drawn at random. A metal's expansion is an estimate, corrected by the finer mesh's stress and a guessed stiffness, and can differ by 0.05 Å from its relaxed structure's.", "fault_energy_mJ_per_m2": {"r2SCAN": 372, "PBEsol": 338, "RPBE": 283, "LDA": 376}, "agreement": "The methods agree on the sign. They span 93, or 27% of their mean size.", "at_the_fault_r2SCAN": {"energy_for_each_cell_of_the_plane_meV": 387.4, "area_of_that_cell_ang2": 16.7, "on_the_coarser_mesh_mJ_per_m2": 365, "expansion_along_the_normal_ang": 0.35, "nearest_inequivalent_atoms": [{"element": "Sc", "height_ang": -5.18, "neighbours_ang": "8 Al at 2.891, 4 Al at 2.900", "bader_charge_e": 1.27}, {"element": "Al", "height_ang": -5.16, "neighbours_ang": "4 Al at 2.887, 4 Sc at 2.890, 4 Al at 2.904", "bader_charge_e": -0.43}, {"element": "Al", "height_ang": -3.12, "neighbours_ang": "2 Sc at 2.865, 6 Al at 2.889, 2 Sc at 2.900, 2 Al at 2.973", "bader_charge_e": -0.46}, {"element": "Sc", "height_ang": -1.11, "neighbours_ang": "4 Al at 2.865, 4 Al at 2.894, 4 Al at 3.022", "bader_charge_e": 1.29}, {"element": "Al", "height_ang": -0.96, "neighbours_ang": "4 Sc at 2.894, 4 Al at 2.913, 4 Al at 2.973", "bader_charge_e": -0.34}, {"element": "Al", "height_ang": 1.11, "neighbours_ang": "4 Al at 2.890, 4 Al at 2.913, 4 Sc at 3.022", "bader_charge_e": -0.41}, {"element": "Al", "height_ang": 3.19, "neighbours_ang": "4 Sc at 2.894, 4 Al at 2.913, 4 Al at 2.973", "bader_charge_e": -0.34}, {"element": "Sc", "height_ang": 3.34, "neighbours_ang": "4 Al at 2.865, 4 Al at 2.894, 4 Al at 3.022", "bader_charge_e": 1.29}, {"element": "Al", "height_ang": 5.35, "neighbours_ang": "2 Sc at 2.865, 6 Al at 2.889, 2 Sc at 2.900, 2 Al at 2.973", "bader_charge_e": -0.46}]}, "starts_on_the_coarser_mesh_r2SCAN": [{"start": "the ideal structure", "atoms": 24, "energy_mJ_per_m2": 365, "sideways_move_from_the_ideal_ang": 0.0, "ended": "as the one given"}, {"start": "the potential's lowest", "atoms": 24, "energy_mJ_per_m2": 365, "sideways_move_from_the_ideal_ang": 0.0}, {"start": "a shake of the best", "atoms": 24, "energy_mJ_per_m2": 365, "sideways_move_from_the_ideal_ang": 0.0}], "perfect_crystal_r2SCAN": {"space_group": "Pm-3m (221)", "unstrained_cell_to_which_the_indices_refer": {"a_ang": 4.087, "b_ang": 4.087, "c_ang": 4.087, "alpha": 90.0, "beta": 90.0, "gamma": 90.0}, "bulk_modulus_at_fixed_shape_and_sites_GPa": 94, "atoms": [{"element": "Al", "neighbours_ang": "8 Al at 2.890, 4 Sc at 2.890", "bader_charge_e": -0.42}, {"element": "Sc", "neighbours_ang": "12 Al at 2.890", "bader_charge_e": 1.26}]}, "structure_r2SCAN": {"space_group": "I4/mmm (139)", "cell_ang": [[4.087, 0.0, 0.0], [0.0, 4.087, 0.0], [-2.043, -2.043, 24.868]], "atoms_ang": ["Al 0.000 2.043 0.862", "Al 2.043 0.000 0.862", "Al 2.043 2.043 2.908", "Sc 0.000 0.000 2.907", "Al 0.000 2.043 4.959", "Al 2.043 0.000 4.959", "Al 2.043 2.043 7.022", "Sc 0.000 0.000 7.004", "Al 0.000 2.043 9.061", "Al 2.043 0.000 9.061", "Al 2.043 2.043 11.220", "Sc 0.000 0.000 11.070", "Al 2.043 0.000 13.296", "Al 0.000 2.043 13.296", "Al 0.000 0.000 15.373", "Sc 2.043 2.043 15.523", "Al 2.043 0.000 17.531", "Al 0.000 2.043 17.531", "Al 0.000 0.000 19.571", "Sc 2.043 2.043 19.589", "Al 2.043 0.000 21.634", "Al 0.000 2.043 21.634", "Al 0.000 0.000 23.684", "Sc 2.043 2.043 23.685"]}, "run_times": ["r²SCAN relaxation of the perfect crystal, in the DFT code (4 atoms): 14 s on 8 vCPUs (AMD EPYC).", "a search of a boundary's structures on the learned potential PET-MAD (24 atoms): 45 s on 16 vCPUs (AMD EPYC).", "r²SCAN relaxation of a fault, with single points of it and of the perfect crystal, in the DFT code (24 atoms): 180 s on 16 vCPUs (AMD EPYC).", "PBEsol search for the perfect crystal's volume, in the DFT code (4 atoms): 5 s on 8 vCPUs (AMD EPYC).", "PBEsol single points on r²SCAN's structures, in the DFT code (24 atoms): 45 s on 16 vCPUs (AMD EPYC).", "RPBE search for the perfect crystal's volume, in the DFT code (4 atoms): 6 s on 8 vCPUs (AMD EPYC).", "RPBE single points on r²SCAN's structures, in the DFT code (24 atoms): 49 s on 16 vCPUs (AMD EPYC).", "LDA search for the perfect crystal's volume, in the DFT code (4 atoms): 5 s on 8 vCPUs (AMD EPYC).", "LDA single points on r²SCAN's structures, in the DFT code (24 atoms): 49 s on 16 vCPUs (AMD EPYC)."]}